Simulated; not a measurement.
{"formula": "Fe2Co3", "space_group": "I4/mmm", "property": "electric field gradients and quadrupole couplings", "method": {"name": "r²SCAN", "program": "dft", "known_error": "In our tests on 74 crystals, none a known magnet or with a U, 83 quadrupole couplings lay typically 10% from the measured ones, but small ones can be far off, and in four salts with nearly degenerate d orbitals Fe's Mössbauer splittings were mostly 1.6 to 3 times too large."}, "notes": ["The gradients are for atoms at rest. Vzz is the tensor's principal value of largest size. A coupling is the size of eQVzz/h, for the isotope's tabulated quadrupole moment Q (Stone, IAEA, INDC(NDS)-0833, 2021). A site's number counts its element's sites in the structure's order.", "The gradients are those of the magnetic state, whose order, uneven filling of the orbitals or slight distortion can give a site a gradient or an asymmetry that the structure's symmetry forbids. Where it makes a site's atoms differ, the largest is given. An NQR line leaves out the hyperfine field of that order, which would split it.", "The remaining notes are on the crystal's structure and ground state.", "r²SCAN can give a metal moments that are too large, or that the real one lacks, and can choose the wrong order."], "caution": "Some of these results are doubtful; see the notes after them.", "values": {"sites": {"Fe": {"Vzz_1e21_V_per_m2": 0.35, "asymmetry": 0.0}, "Co1": {"Vzz_1e21_V_per_m2": 0.54, "asymmetry": 0.0, "Vzz_axis": "along c", "isotope": "59Co", "quadrupole_coupling_size_MHz": 5.47, "highest_NQR_line_MHz": 1.17}, "Co2": {"Vzz_1e21_V_per_m2": 0.57, "asymmetry": 0.0, "Vzz_axis": "along c", "isotope": "59Co", "quadrupole_coupling_size_MHz": 5.77, "highest_NQR_line_MHz": 1.24}}}, "structure": {"cell": {"a": 2.826, "c": 14.147}, "sites": [["Fe", "4e", 0, 0, 0.399], ["Co", "2a", 0, 0, 0], ["Co", "4e", 0, 0, 0.199]], "relaxed_in": "r²SCAN", "starting_structure": "a calculated one from the Alexandria database"}, "ground_state": {"method": "r²SCAN", "program": "dft", "energy_above_hull_meV_per_atom": 0, "magnetic_order": "ferromagnetic"}, "notes_on_the_results": {"notes": ["By Löwdin's projections, Co1's d orbitals hold 7.79 electrons, and dxy + dx²−y² − (dxz + dyz)/2 − dz² is +0.02, with z along the axis of Vzz; Co2's d orbitals hold 7.75 electrons, and dxy + dx²−y² − (dxz + dyz)/2 − dz² is +0.02, with z along the axis of Vzz. These counts move charge from anions to cations, so they compare only between sites with like neighbours, and to about 0.03 electron. A positive imbalance makes Vzz more positive, but uneven p orbitals, which aren't counted, often outweigh it.", "At Fe, a coarser mesh of k-points may change the gradient by up to a quarter, or by 0.04 × 10²¹ V/m² where it is small."]}, "run_times": {"this_property": ["r²SCAN single point with electric field gradients (5 atoms, 6,912 k-points, spin-polarised): 42 s on 16 vCPUs (AMD EPYC).", "r²SCAN single point with electric field gradients (5 atoms, 3,456 k-points, spin-polarised): 89 s on 4 vCPUs (AMD EPYC).", "r²SCAN single point (5 atoms, 1,600 k-points, spin-polarised): 48 s on 4 vCPUs (AMD EPYC).", "Together these used 20 vCPU-minutes."]}}